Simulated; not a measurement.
{"formula": "Fe3Ni3B2", "space_group": "P2_1", "property": "plasma frequency and Fermi velocity", "method": {"name": "r²SCAN", "program": "The DFT code and BoltzTraP2 26.3.1", "known_error": "In our tests on 28 metals, its plasma frequencies missed the measured ones by 13% in the median and were mostly too high, most of all in the magnets Fe and FeSn, at 1.7 and 2.6 times the measured."}, "notes": ["BoltzTraP2 interpolated the bands from 2655 irreducible k-points. The sums over the Fermi surface are at 300 K, without spin–orbit coupling. The plasma frequency is Drude's, unscreened. All electrons are taken to have one mean free path λ, which isn't calculated. Correlations that make electrons heavier are left out.", "These are the figures of the magnetic order that is given, and can change much with that order.", "The remaining notes are on the crystal's structure and ground state.", "r²SCAN puts the magnetic metals Cr, Fe and Co too low in energy beside many of their compounds, so one that has been made can seem unstable, most of all where that element is among its competing phases.", "r²SCAN can give a metal moments that are too large, or that the real one lacks, and can choose the wrong order."], "values": {"plasma_frequency_eV": 2.7, "rms_fermi_velocity_1e5_m_per_s": 2.18, "resistivity_times_mean_free_path_1e-16_ohm_m2": 18.5, "lowest_plasma_frequency_eV": 2.5, "highest_plasma_frequency_eV": 2.88, "resistivity_times_mean_free_path_along_best_axis_1e-16_ohm_m2": 16.4, "resistivity_times_mean_free_path_along_worst_axis_1e-16_ohm_m2": 20.3, "spin_polarisation_of_current_percent": 64}, "structure": {"cell": {"a": 4.454, "b": 5.247, "c": 6.586, "beta": 89.71}, "sites": [["Fe", "2a", 0.0979, 0.0015, 0.1897], ["Fe", "2a", 0.0991, 0, 0.812], ["Fe", "2a", 0.4003, 0.3575, 0.306], ["Ni", "2a", 0.1195, 0.7043, 0.4973], ["Ni", "2a", 0.3836, 0.654, 0.003], ["Ni", "2a", 0.4053, 0.3643, 0.6832], ["B", "2a", 0.205, 0.3059, 0.9946], ["B", "2a", 0.2995, 0.0582, 0.506]], "relaxed_in": "r²SCAN", "starting_structure": "a calculated one from the Materials Project"}, "ground_state": {"method": "r²SCAN", "program": "dft", "energy_above_hull_meV_per_atom": 66, "magnetic_order": "ferromagnetic"}, "notes_on_the_results": {"notes": ["The plasma frequency is 2.88 eV at 15° from the normal to the ab plane, 2.69 at 15° from a and 2.50 along b, with a root mean square of 2.70.", "The resistivity times λ is 16.4 × 10⁻¹⁶ Ω m² at 18° from [10−1], 19.2 along b and 20.3 at 3° from [101], with a harmonic mean of 18.5.", "The mean plasma frequency is 2.44 eV for the majority spin and 1.14 eV for the minority spin, which add in squares. In these sums the two spins have 0.17 and 0.39 states per eV and atom, with root-mean-square velocities of 3.56 and 1.11 × 10⁵ m/s. With one relaxation time, the current's spin polarisation is 64%, in favour of the majority spin."]}, "run_times": {"this_property": ["r²SCAN single point with band energies, 19 runs (16 atoms, 560 k-points, spin-polarised): from 67 s (bands at 144 k-points) to 3.8 min (bands at 320 k-points) on 16 vCPUs, summing to 29 min.", "BoltzTraP2, band interpolation and Boltzmann transport, 4 runs (16 atoms, 18 bands): from 7 s (144 irreducible k-points) to 44 s (2,655 irreducible k-points) on 4 vCPUs (AMD EPYC), summing to 69 s.", "Together these used 7.9 vCPU-hours."]}}